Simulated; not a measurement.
{"formula": "RbPmSe2", "space_group": "R-3m", "property": "refractive index and optical absorption", "method": {"name": "r²SCAN+rVV10 by independent particles, moved to HSE06's gap, without excitons, local fields, phonons or spin–orbit coupling", "program": "our DFT code", "known_error": "We have no test with 4f electrons held in the core, and in our tests on 54 other crystals with direct gaps over 1.2 eV, it missed the refractive index measured below the gap by 3% on average."}, "notes": ["The 4f electrons of Pm are held in the core, so every transition from or to them is missing, and the real crystal can absorb light below these onsets.", "The onsets share the error of HSE06's gap. In our tests on six semiconductors with 4f electrons in the core, HSE06's gap was narrower than the measured one, mostly an edge of absorption, by 0.35 eV on average and by up to 0.6.", "Coordinates of k are in the reciprocal axes of the conventional cell.", "The remaining notes are on the crystal's structure and ground state.", "Pm is calculated as trivalent, with its 4f electrons held in the core, so their moment and levels are left out. Its PAW file is pslibrary's, regenerated with an added f projector that was set by agreement with VASP.", "The gap in r²SCAN+rVV10 is usually too narrow, but the 4f levels that are left out, above all Pr's and Tb's, can really lie inside a wide gap, and make the real one narrower still."], "values": {"refractive_index_at_long_wavelengths": 2.27, "electronic_permittivity": 5.16, "refractive_index_at_589_nm": 2.43, "refractive_index_at_589_nm_by_polarisation": {"across c": 2.48, "along c": 2.31}, "birefringence_at_long_wavelengths": 0.121, "birefringence_at_589_nm": 0.169, "abbe_number": 10, "onset_of_direct_absorption_at_1_per_μm_eV": 3.3, "onset_above_band_gap_eV": 0.65, "onset_of_direct_absorption_at_10_per_μm_eV": 3.39, "direct_absorption_at_589_nm_per_μm": 0, "efficiency_of_an_ideal_solar_cell_0.5_μm_thick_by_direct_absorption_percent": 1.7}, "structure": {"cell": {"a": 4.304, "c": 23.729}, "sites": [["Rb", "3a", 0, 0, 0], ["Pm", "3b", 0, 0, 0.5], ["Se", "6c", 0, 0, 0.2341]], "relaxed_in": "r²SCAN+rVV10", "starting_structure": "a calculated one from the Alexandria database"}, "ground_state": {"method": "r²SCAN+rVV10", "program": "our DFT code", "energy_above_hull_meV_per_atom": 0, "magnetic_order_without_4f_moments": "none"}, "notes_on_the_results": {"notes": ["Every transition is moved up by 0.54 eV, which makes the least direct gap 3.30 eV, as in HSE06. The band gap in HSE06 is 2.65 eV, and without phonons nothing is absorbed between the two.", "The transition across r²SCAN+rVV10's least direct gap, at the zone-boundary point k = (0, 0.5, 1), is allowed: its Kane energy 2|p|²/m is 1.95 eV, as a mean over polarisations (2.9 across c and 0.00 along c). Another strong transition lies only 0.07 eV higher, and isn't counted.", "The polarisations' onsets lie close together: their spread, from where one reaches 1 per μm to where all do, is 0.04 eV.", "Up to 10 eV, the mean ε₂, smoothed by 0.1 eV, has peaks of 8.2 at 3.9 eV and 8.6 at 6.7 eV.", "Sunlight (AM1.5G) offers 4.5 mA/cm² above the band gap of 2.65 eV, of which a film 500 nm thick on a mirror, with no reflection at its front, absorbs 0.8 by direct transitions. With only the radiative loss of a perfect absorber with that gap, a film's efficiency would be 1.7%. With so indirect a gap a real film also absorbs with a phonon's help, as silicon does, and could be far more efficient."]}, "run_times": {"this_property": ["Our DFT code, HSE06 single point with band energies (4 atoms, 81 k-points, bands at 3 k-points): 34 s on 16 vCPUs (Intel Xeon).", "Our DFT code, r²SCAN+rVV10 single point with independent-particle optics (4 atoms, 196 k-points, 54 bands, k·p interpolation between the k-points): 38 s on 4 vCPUs (Intel Xeon).", "Our DFT code, r²SCAN+rVV10 single point with independent-particle optics (4 atoms, 196 k-points, 1 k-point for the optics, 15 empty bands): 20 s on 4 vCPUs (Intel Xeon).", "Together these used 13 vCPU-minutes."]}}